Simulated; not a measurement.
{"formula": "LiCaCrF6", "space_group": "P-31c", "property": "relaxed structure and formation energy", "method": {"name": "r²SCAN+U (U = 1 eV on Cr)", "program": "dft", "known_error": "On oxides and halides with a U in our tests, it missed measured formation enthalpies by 0.03 eV per atom and volumes by 1% on average. Its competing phases and elements may have used any of our builds. Put on one zero, their energies agreed within 0.13 meV per atom in nine of ten, but about one magnetic run in fifty ended in another state."}, "notes": ["A learned potential took the relaxation's first steps, and DFT finished it. No distortion of lower symmetry was looked for, except any that an order of spins or orbitals brings, so the crystal may be unstable against one.", "The hull is built from a list of measured and predicted phases of these elements, in the same method. Most of those were relaxed by a learned potential and then loosely by DFT, which in a few left the potential's cell as it was.", "The energies of the metals with a U, and of O₂, F₂ and Cl₂, each have a shift that is fitted to measured formation enthalpies.", "In our tests on fluorides of Cr and Co, the method favoured the metal's higher valence by about 0.2 eV per metal atom, which bears on the energy above the hull.", "The formation energy is relative to bcc Li, fcc Ca, Cr's fitted energy and F₂'s fitted energy.", "Our list of phases has no other structure of this formula, so none was compared.", "In our tests on five chlorides and bromides, the gap in r²SCAN with a U was up to 1.5 eV too narrow. We have tested no fluoride, whose gap may be several eV too narrow.", "r²SCAN+U can choose the wrong magnetic order, or give one to a crystal that really has none."], "caution": "Some of these results are doubtful; see the notes after them.", "structure": {"cell": {"a": 5.085, "c": 9.791}, "sites": [["Li", "2c", "1/3", "2/3", 0.25], ["Ca", "2b", 0, 0, 0], ["Cr", "2d", "2/3", "1/3", 0.25], ["F", "12i", 0.0147, 0.3633, 0.6404]], "relaxed_in": "r²SCAN+U (U = 1 eV on Cr)", "before_relaxation": {"source": "a calculated one from the Materials Project", "space_group": "P-31c", "cell": {"a": 5.194, "c": 9.914}, "sites": [["Li", "2c", "1/3", "2/3", 0.25], ["Ca", "2b", 0, 0, 0], ["Cr", "2d", "2/3", "1/3", 0.25], ["F", "12i", 0.0162, 0.3626, 0.6397]]}}, "values": {"formation_energy_eV_per_atom": -3.508, "energy_above_hull_meV_per_atom": 0, "band_gap_eV": 4.27, "gap_is_direct": false, "least_direct_gap_eV": 4.28, "density_g_per_cm3": 3.23, "volume_Å3_per_atom": 12.18, "magnetic_order": "ferromagnetic", "kind_of_order_is_decided_in_this_method": false, "net_moment_μB_per_formula_unit": 3.0, "dimensions_of_bonding": 3, "is_polar": false, "nearest_neighbours_Å": {"Cr–F": 1.91, "Li–F": 2.01, "Ca–F": 2.27}, "neighbours": {"Li": "6 F at 2.01 Å [LiF₆ octahedron, angles 81 to 94°]", "Ca": "6 F at 2.27 Å [CaF₆ octahedron]", "Cr": "6 F at 1.91 Å [CrF₆ octahedron]", "F": "1 Cr at 1.91 Å, 1 Li at 2.01 Å and 1 Ca at 2.27 Å"}, "shortest_distances_of_other_pairs_Å": {"Li–Cr": 2.94, "Li–Ca": 3.82, "Ca–Cr": 3.82}, "lowest_mixture_of_other_formulas": [{"formula": "LiCrF4", "space_group": "P2_1/c", "share_of_atoms": 0.667, "formation_energy_eV_per_atom": -3.106, "structure_is_by_analogy": true}, {"formula": "CaF2", "space_group": "Fm-3m", "share_of_atoms": 0.333, "formation_energy_eV_per_atom": -4.259, "structure_is_from": "the Materials Project"}], "energy_above_that_mixture_meV_per_atom": -18}, "notes_on_the_results": {"notes": ["The lowest orders that were compared lie within 1 meV per magnetic atom of each other, so in this method the crystal would order only below about 10 K, if at all, unless other pairs of spins couple more strongly.", "Through its 6 F, Li shares edges with 3 Cr, and corners with 6 Ca. Through its 6 F, Ca shares corners with 6 Li and 6 Cr. Through its 6 F, Cr shares edges with 3 Li, and corners with 6 Ca.", "The relaxed crystal is itself among the listed phases, one from the Materials Project, and the Materials Project or the COD lists a sample in its space group.", "The magnetic order is undecided, since the lowest states are too close to rank with confidence.", "The gap depends on the order: in r²SCAN+U and on the same k-points, another state, with opposed spins and no net moment, has a gap that is 0.06 eV wider.", "Occupations of the d shells' natural orbitals, out of 1 for each spin, with U = 1 eV on Cr: Cr, majority 0.98 × 2, 0.97, 0.24 × 2 and minority 0.20 × 2, 0.09 × 3.", "The band gap is indirect, from a point near k = (0.5, 0, 0.3) to a point near k = (0.25, 0.21, 0.33). Both edges of the gap belong to the majority spin. The least direct gap within one spin lies at a point near k = (0.25, 0.21, 0.47). Here k is in the reciprocal axes of the conventional cell."]}, "run_times": {"relaxation_and_ground_state": ["r²SCAN+U single point, 6 runs (18 atoms): from 7 s (48 k-points, light settings) to 14 s (96 k-points, spin-polarised, light settings) on 4 vCPUs (AMD EPYC), summing to 67 s.", "r²SCAN+U single point, 6 runs (spin-polarised): from 8 s (36 atoms, 50 k-points, light settings) to 18 s (36 atoms, 48 k-points, light settings) on 16 vCPUs (AMD EPYC), summing to 66 s.", "r²SCAN+U relaxation (18 atoms, 48 k-points, spin-polarised, 5 steps): 12 s on 16 vCPUs (AMD EPYC).", "r²SCAN+U single point with band energies, 2 runs (18 atoms, 256 k-points, spin-polarised): 13 s (bands at 53 k-points) and 15 s (bands at 45 k-points) on 16 vCPUs (AMD EPYC).", "Together these used 33 vCPU-minutes."]}}